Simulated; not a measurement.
{"formula": "U2Fe3Si5", "space_group": "Ibam", "property": "Bader charges", "method": {"name": "r²SCAN, with Bader's analysis of the density", "program": "our DFT code", "known_error": "In our tests on over 100 crystals, our DFT code's and VASP's mean charges of an element differed by 0.01 e in the median, and by about 0.3 e at most, in perchlorates, where our DFT code's match a calculation with all the electrons."}, "notes": ["Sites are numbered by element in the order of the structure's list, and are given only where an element's atoms differ by 0.05 e or more.", "A Bader charge is not an oxidation state: in a salt it's usually smaller, and in an alloy it also counts how the atoms share the space.", "Our own script averages the atoms' charges, and gives any maximum of the density on a bond between two like atoms of a non-metal or metalloid to those atoms.", "Electrons between the atoms, as in an electride, count as an atom's unless the density has a maximum there.", "The values leave out spin–orbit coupling.", "The remaining notes are on the crystal's structure and ground state.", "r²SCAN puts the magnetic metals Cr, Fe and Co too low in energy beside many of their compounds, so one that has been made can seem unstable, most of all where that element is among its competing phases.", "A partly filled 5f shell has several states in r²SCAN, and a calculation can end in one that is up to 0.1 eV per atom above the lowest, with another gap and another ranking of the magnetic orders. In our tests, r²SCAN's volumes for metals with moments on uranium ran from 4% too small to 7% too large. An order of the 5f electrons can distort a crystal far more here than it really does: in our tests it strained a cubic one by 3.5%.", "DFT can miss strong correlation in the 5f bands of uranium, so the real states at the Fermi level may be quite different.", "r²SCAN can give a metal moments that are too large, or that the real one lacks, and can choose the wrong order."], "caution": "The crystal's structure or ground state is in some doubt; see the notes after the results.", "structure": {"cell": {"a": 9.437, "b": 11.712, "c": 5.435}, "sites": [["U", "8j", 0.2274, 0.3639, 0], ["Fe", "4a", 0, 0, 0.25], ["Fe", "8j", 0.0964, 0.6455, 0], ["Si", "4b", 0.5, 0, 0.25], ["Si", "8g", 0, 0.21, 0.25], ["Si", "8j", 0.163, 0.0941, 0]], "relaxed_in": "r²SCAN", "starting_structure": "a calculated one from the Materials Project"}, "values": {"mean_charges_e": {"U": 1.44, "Fe": -0.35, "Si": -0.36}, "charges_of_unlike_sites_e": {"Fe1": -0.24, "Fe2": -0.41, "Si1": -0.33, "Si2": -0.36, "Si3": -0.38}, "mean_basin_volumes_Å3": {"U": 19.2, "Fe": 12.7, "Si": 14.7}}, "ground_state": {"method": "r²SCAN", "program": "our DFT code", "energy_above_hull_meV_per_atom": 8, "magnetic_order": "antiferromagnetic"}, "notes_on_the_results": {"notes": ["The remaining notes are on the crystal's structure and ground state.", "The crystal's relaxation began in space group C2/c with 20 atoms in the primitive cell, and ended within 0.03 Å of the higher symmetry of space group Ibam.", "The crystal lies 8 meV per atom above another structure of this formula, one from the Materials Project in space group Ibam too but with its atoms arranged differently.", "The ground state's moments on uranium are the spins alone, without the orbital moments that spin–orbit coupling brings. The real moments on uranium, and their order, may be quite different, and in many such metals they vanish.", "In its magnetic order, a distortion shifts atoms by up to 0.03 Å, which is averaged out in the structure that is given."]}, "run_times": {"this_property": ["Our DFT code, r²SCAN single point with Bader charges (40 atoms, 180 k-points, spin-polarised): 27 min on 16 vCPUs (AMD EPYC)."]}}